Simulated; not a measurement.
{"formula": "C15H10ClFO3S", "space_group": "P-1", "property": "relaxed structure and formation energy", "method": {"name": "r²SCAN+rVV10", "program": "dft", "known_error": "On molecular and organic crystals with hydrogen in our tests, none with a Hubbard U, it put 14 formation energies 0.1 eV per atom below their measured enthalpies, and made volumes 5% too small, on average. Its competing phases and elements may have used any of our builds. Put on one zero, their energies agreed within 0.13 meV per atom in nine of ten, but about one magnetic run in fifty ended in another state."}, "notes": ["The hull is built from a list of measured and predicted phases of these elements, in the same method. Most of those were relaxed by a learned potential and then loosely by DFT, which in a few left the potential's cell as it was.", "The formation energy leaves out zero-point energy, which matters with so much hydrogen.", "The cohesive energy is relative to free atoms, and not to free molecules.", "An organic compound can lie far above the hull and still keep, since its bonds change only over high barriers.", "The groups are judged by their atoms' distances, and leave out bonds to metals.", "A label such as C1 counts that element's sites, in the structure's order.", "Our list of phases has no other structure of this formula, so none was compared.", "In a crystal of molecules, the gap in r²SCAN+rVV10 was typically 35 to 45% narrower than by G₀W₀ in our tests."], "structure": {"cell": {"a": 7.304, "b": 8.824, "c": 11.324, "alpha": 70.76, "beta": 79.05, "gamma": 69.35}, "sites": [["C", "2i", 0.0879, 0.3326, 0.3921], ["C", "2i", 0.1129, 0.3809, 0.2621], ["C", "2i", 0.1179, 0.1778, 0.9302], ["C", "2i", 0.1245, 0.1291, 0.8244], ["C", "2i", 0.1958, 0.3607, 0.4661], ["C", "2i", 0.2183, 0.0562, 0.0284], ["C", "2i", 0.2315, 0.9642, 0.8209], ["C", "2i", 0.2536, 0.4603, 0.2038], ["C", "2i", 0.3259, 0.8906, 0.0266], ["C", "2i", 0.3299, 0.9272, 0.2151], ["C", "2i", 0.3317, 0.4444, 0.4073], ["C", "2i", 0.3347, 0.8425, 0.9195], ["C", "2i", 0.3428, 0.9235, 0.3442], ["C", "2i", 0.3608, 0.4928, 0.2771], ["C", "2i", 0.3981, 0.8095, 0.1494], ["H", "2i", 0.0244, 0.3552, 0.209], ["H", "2i", 0.0375, 0.3046, 0.9357], ["H", "2i", 0.0446, 0.2182, 0.7454], ["H", "2i", 0.1737, 0.3202, 0.5673], ["H", "2i", 0.1948, 0.9611, 0.3901], ["H", "2i", 0.2805, 0.4952, 0.1024], ["H", "2i", 0.4147, 0.4708, 0.4631], ["H", "2i", 0.415, 1.0132, 0.3437], ["H", "2i", 0.4128, 0.7155, 0.914], ["H", "2i", 0.4248, 0.798, 0.3975], ["O", "2i", 0.2227, 0.0776, 0.1419], ["O", "2i", 0.3508, 0.418, 0.6964], ["O", "2i", 0.3645, 0.4582, 0.9024], ["S", "2i", 0.4639, 0.4013, 0.7941], ["Cl", "2i", 0.232, 0.9081, 0.6869], ["F", "2i", 0.0468, 0.7454, 0.5505]], "relaxed_in": "r²SCAN+rVV10", "before_relaxation": {"source": "a measured one from the Crystallography Open Database", "space_group": "P-1", "cell": {"a": 7.341, "b": 9.138, "c": 11.347, "alpha": 71.16, "beta": 79.18, "gamma": 69.11}, "sites": [["C", "2i", 0.0986, 0.3385, 0.3784], ["C", "2i", 0.1243, 0.3871, 0.2509], ["C", "2i", 0.126, 0.1675, 0.9321], ["C", "2i", 0.1371, 0.1238, 0.8249], ["C", "2i", 0.1979, 0.3677, 0.4551], ["C", "2i", 0.2195, 0.0471, 0.0311], ["C", "2i", 0.2404, 0.9649, 0.8202], ["C", "2i", 0.2586, 0.4685, 0.1964], ["C", "2i", 0.3246, 0.8884, 0.0276], ["C", "2i", 0.3252, 0.9182, 0.2178], ["C", "2i", 0.3287, 0.4512, 0.401], ["C", "2i", 0.3365, 0.8446, 0.9192], ["C", "2i", 0.3365, 0.911, 0.3486], ["C", "2i", 0.3594, 0.5004, 0.2725], ["C", "2i", 0.3925, 0.8068, 0.1513], ["H", "2i", 0.0533, 0.3659, 0.2022], ["H", "2i", 0.0585, 0.2731, 0.9374], ["H", "2i", 0.0756, 0.2006, 0.7557], ["H", "2i", 0.1769, 0.3318, 0.5415], ["H", "2i", 0.2071, 0.9365, 0.3898], ["H", "2i", 0.2814, 0.5015, 0.1099], ["H", "2i", 0.3963, 0.4745, 0.4505], ["H", "2i", 0.3963, 0.9886, 0.3492], ["H", "2i", 0.4057, 0.7394, 0.9135], ["H", "2i", 0.4135, 0.8034, 0.3914], ["O", "2i", 0.2204, 0.0656, 0.1462], ["O", "2i", 0.3594, 0.4126, 0.696], ["O", "2i", 0.3685, 0.45, 0.9016], ["S", "2i", 0.4691, 0.3963, 0.7944], ["Cl", "2i", 0.2473, 0.9154, 0.6834], ["F", "2i", 0.0302, 0.7421, 0.5678]]}}, "values": {"formation_energy_eV_per_atom": -0.225, "energy_above_hull_meV_per_atom": 278, "cohesive_energy_eV_per_atom": 5.15, "band_gap_eV": 3.49, "gap_is_direct": false, "least_direct_gap_eV": 3.52, "density_g_per_cm3": 1.68, "volume_Å3_per_atom": 10.37, "magnetic_order": "none", "covalent_groups_of_non_metals_per_formula_unit": {"C15H10ClFO3S": 1}, "dimensions_of_bonding": 0, "is_polar": false, "nearest_neighbours_Å": {"C–H": 1.08, "C–F": 1.34, "C–O": 1.36, "C–C": 1.37, "O–S": 1.44, "C–Cl": 1.74}, "neighbours": {"C1": "1 F at 1.34 Å and 2 C at 1.38 and 1.39 Å", "C2, C3, C4, C5, C8, C11 and C12": "1 H at 1.08 Å and 2 C at 1.38 to 1.40 Å (C–C–C 117 to 120°)", "C6 and C10": "1 O at 1.36 to 1.37 Å and 2 C at 1.37 to 1.47 Å", "C7": "2 C at 1.39 and 1.40 Å (123° apart) and 1 Cl at 1.74 Å", "C9": "3 C (1 at 1.39, 1 at 1.40 and 1 at 1.44 Å)", "C13": "3 H at 1.09 Å and 1 C at 1.47 Å", "C14 and C15": "2 C at 1.37 to 1.44 Å (107 to 121° apart) and 1 S at 1.74 to 1.77 Å", "H1, H2, H3, H4, H5, H6, H7, H8, H9 and H10": "1 C at 1.08 to 1.09 Å", "O1": "2 C at 1.36 and 1.37 Å (108° apart)", "O2 and O3": "1 S at 1.44 to 1.45 Å", "S": "2 O at 1.44 and 1.45 Å (120° apart) and 2 C at 1.74 and 1.77 Å", "Cl": "1 C at 1.74 Å", "F": "1 C at 1.34 Å"}, "lowest_mixture_of_other_formulas": [{"formula": "C", "share_of_atoms": 0.468}, {"formula": "(H3O)Cl·2H2O", "space_group": "Cc", "share_of_atoms": 0.177, "formation_energy_eV_per_atom": -1.036, "structure_is_from": "the Materials Project"}, {"formula": "(H3O)F", "space_group": "Pnma", "share_of_atoms": 0.161, "formation_energy_eV_per_atom": -1.363, "structure_is_from": "the Materials Project"}, {"formula": "CH4", "space_group": "I-43m", "share_of_atoms": 0.081, "formation_energy_eV_per_atom": -0.258, "structure_is_from": "the Materials Project"}, {"formula": "(H3O)Cl", "space_group": "R3m", "share_of_atoms": 0.081, "formation_energy_eV_per_atom": -0.969, "structure_is_from": "the Materials Project"}, {"formula": "S", "share_of_atoms": 0.032}], "energy_above_that_mixture_meV_per_atom": 278}, "measured": ["Measured at 173 K: a = 7.341 Å, b = 9.138 Å, c = 11.347 Å, α = 71.16°, β = 79.18° and γ = 69.11° (Choi et al., Acta Crystallographica E, 2010; COD 2227438). The relaxed volume is 4.2% smaller. In the measured cell, the relaxed fractional coordinates put every atom but H within 0.21 Å of its measured place, and every H within 0.29 Å. A measured place of H is often rough, above all where it was found with X-rays, which hardly see H and put it too near the atom that it is bonded to."], "notes_on_the_results": {"notes": ["DFT reaches this structure both by itself and after a learned potential has taken the relaxation's first steps. No distortion of lower symmetry was looked for, except any that an order of spins or orbitals brings, so the crystal may be unstable against one.", "The strongest bonds, judged by their lengths, form separate C₁₅H₁₀O₃SClF groups, and the shortest contact between those is H–H at 1.91 Å. Between atoms other than H it is O–F at 3.12 Å.", "The formation energy is relative to graphite, H₂ molecules, O₂ molecules, orthorhombic S₈, Cl₂ molecules and F₂ molecules.", "No moments survive from a start with parallel spins.", "The band gap is indirect, from the zone-boundary point k = (0.5, 0, 0) to the zone-boundary point k = (0.5, 0.5, 0). The least direct gap lies at the zone-boundary point k = (0.5, 0.5, 0). Here k is in the reciprocal axes of the conventional cell."]}, "run_times": {"relaxation_and_ground_state": ["The learned potential PET-MAD, first guess at the structure, which DFT may not use (62 atoms): 53 s on 4 vCPUs (AMD EPYC).", "r²SCAN+rVV10 single point, 2 runs (62 atoms, 18 k-points, spin-polarised): 21 to 36 s each on 16 vCPUs (Intel Xeon).", "r²SCAN+rVV10 relaxation, 4 runs (62 atoms): from 18 s (12 k-points, 8 steps) to 45 s (18 k-points, 16 steps) on 16 vCPUs, summing to 2.0 min.", "r²SCAN+rVV10 single point with band energies, 3 runs (62 atoms, 18 k-points): from 19 s (bands at 15 k-points) to 83 s (bands at 96 k-points) on 16 vCPUs (Intel Xeon), summing to 2.1 min.", "Together these used 84 vCPU-minutes."]}}